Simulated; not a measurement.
{"material": "perovskite SrZrO₃ with 2 Ta for Zr and 1 Sr vacancy in 8 formula units, in the lowest arrangement found, stress-free", "wanted": "its permittivity, soft modes and gap, as a capacitor's dielectric", "series": ["perovskite SrMO₃ with 2 Ta for M and 1 Sr vacancy in 8 formula units, in the lowest arrangement found, stress-free: M changes", "perovskite AZrO₃ with 2 Ta for Zr and 1 A vacancy in 8 formula units, in the lowest arrangement found, stress-free: A changes", "perovskite SrZrO₃ with 2 M for Zr and 1 Sr vacancy in 8 formula units, in the lowest arrangement found, stress-free: M changes"], "method": "Plane-wave PAW DFT in VASP 6.6.1 (a patched build, r10), at 0 K and without spin, in a neutral periodic cell, Sr₇Zr₆Ta₂O₂₄. It has a cutoff of 600 eV, mostly the GW potentials, a correction for Pulay stress, and 8 k-points, moved a quarter of a step off Γ. The learned potential PET-MAD relaxed all 3 distinct arrangements of the added and missing atoms. It then searched for distortions from 40 shaken starts, and PBEsol relaxed its lowest 3 minima and went on from the lowest. Each functional relaxed the atoms and the lattice itself, and went on downhill wherever a vibration at Γ was unstable, alone or with a strain, whose stiffness was taken from the learned potential. So only distortions with this cell's period were tried. Force constants are by central differences: along all 114 directions in PBEsol, and along the soft and polar ones (23 in r²SCAN+rVV10 and 22 in the LDA) in the others, with PBEsol's between the rest. Optical permittivities and Born charges are by perturbation theory, which VASP doesn't have for meta-GGAs. So each permittivity that is labelled r²SCAN+rVV10 has that functional's structure and forces, but PBEsol's optical part and Born charges on that structure. For fields of 1 MV/cm, the atoms are relaxed at fixed strain under the field's forces on their zero-field Born charges, with the symmetry that the field leaves. Gaps are on a finer mesh through Γ. A hybrid's is for the r²SCAN+rVV10 structure, as PBEsol's gap there plus the hybrid's change from it on a coarse mesh. The dielectric-dependent hybrid is PBE0 with its share of exact exchange set to 1 over PBEsol's mean optical permittivity there.", "definitions": "Permittivities are relative and at fixed strain, for one domain with classical ions at 0 K, and have no part from moving walls, hopping defects or carriers. a, b and c are the conventional axes of the ideal perovskite structure, as this cell deforms them. Where it shears them, values along a, b and c are along the three perpendicular directions that lie nearest to them. A mean is a third of the trace. A numerical range is for every force constant being 0.1 eV/Å² stiffer or softer, and a permittivity is given as over a value where a direction that carries a dipole is too flat to resolve. The permittivity between two fields is the change in electric displacement over the change in field, each applied to the relaxed cell. An axis's soft mode is the lowest transverse vibration that gives at least a tenth of the ions' permittivity along it, or else the one that gives most. Where several give about a tenth, a slight change in the forces can change which that is. A negative frequency is an imaginary one. A polar distortion is one that allows a polarisation which the ions on their ideal sites wouldn't, and may be only a dopant's off-centring. Shifts are from the nearest ideal sites, less the anions' mean shift. Their polarisation has no part from the electrons, and includes that of the atoms that move around a dopant or vacancy, which isn't ferroelectricity. Space groups hold within 0.012 Å, and coordinations are Hoppe's effective ones. A cell's framework is the bonds of the cations on Zr's sites, up to 1.3 times each one's mean length. The cell counts as its phase while it keeps most of the ideal framework's bonds, gains few others, and keeps roughly its shape, so it may be tilted, distorted, or rebuilt around a dopant.", "known_errors": ["Against measurements, where the first method is judged by marks that were set beforehand. In these checks alone, a cell with any polar distortion counts as having a 1/ε of 0, since none of the measured crystals is ferroelectric.", "1/ε of zirconates, hafnates, scandates and like perovskites at room temperature, in r²SCAN+rVV10, PBEsol and the LDA: 22 values are off by a mean 10%, 13% and 11%, or with signs −2.5%, −8% and −2.3% (mark 20%). That passes.", "1/ε between undoped oxides or their axes, in r²SCAN+rVV10, PBEsol and the LDA: 20 changes are off by 23%, 24% and 26% of their mean size (mark 50%); the sign is right in 20, 20 and 20 of 20 (mark 80%). That passes. Scored again afterwards, with each polar cell's own permittivity: 20 changes are off by 24%, 26% and 26% of their mean size; the sign is right in 20, 19 and 20 of 20.", "1/ε with doping or alloying, in rutile, perovskites and MgO, where Al in rutile has only a sign, in r²SCAN+rVV10, PBEsol and the LDA: 7 changes are off by 132%, 122% and 136% of their mean size (mark 50%); the sign is right in 8, 5 and 7 of 10 (mark 80%). That misses. Scored again afterwards, with each polar cell's own permittivity: 7 changes are off by 62%, 72% and 63% of their mean size; the sign is right in 8, 6 and 7 of 10.", "The permittivity in a field has no check against measurements for such oxides.", "Undoped oxides' soft modes at room temperature, in r²SCAN+rVV10, PBEsol and the LDA: 11 values are off by a mean 17%, 27% and 15%, or with signs −14%, −27% and −9% (mark 15%). That misses.", "Undoped oxides' lattice constants at room temperature, in r²SCAN+rVV10, PBEsol and the LDA: 12 values are off by a mean 0.2%, 0.3% and 1.2%, or with signs −0.2%, −0.3% and −1.2% (mark 0.5%). That passes.", "Undoped oxides' optical permittivity, which for the first method is PBEsol's on its structure, in r²SCAN+rVV10, PBEsol and the LDA: 7 values are off by a mean 15%, 16% and 15%, or with signs 15%, 16% and 15% (mark 10%). That misses.", "Undoped oxides' gaps, mostly optical ones, in HSE06, the dielectric-dependent hybrid, r²SCAN+rVV10, PBEsol and the LDA: 18 values are off by a mean 8%, 6%, 29%, 42% and 40%, or with signs −2.6%, 3.0%, −29%, −42% and −40% (mark 10%); 11 changes are off by 38%, 20%, 38%, 48% and 43% of their mean size (mark 50%); the sign is right in 10, 11, 10, 9 and 10 of 11 (mark 80%). That passes.", "A ferroelectric cell's permittivity is that of one frozen domain. So a dopant or strain that makes it more polar can lower it here, and yet raise it at room temperature, by bringing the Curie point nearer. No such permittivity has a check against measurements.", "A finer k-mesh moved a soft mode's force constant by up to 0.1 eV/Å² in rutile, anatase and SrTiO₃, which is about 3% of a permittivity of 100, and 30% of one of 1,000. Equivalent axes can differ by as much. Four cases were repeated whole on finer meshes, which moved their gaps by under 1%.", "In the first 63 repeats in Quantum ESPRESSO, with other potentials, PBEsol's 1/ε differed by a median 3%. Soft crystals differed more: KTaO₃'s permittivity was about 330 here and 2,500 there, and BaO's 109 and 75.", "A doped cell is one arrangement, and not an average over them. So the arrangement, and the cell's shape, can decide the sign of a change, and of a trend with the share.", "The learned potential slightly favours polar forms. Of the first 135 cells that were searched again from another seed, two ended lower, by 1 and 4 meV per formula unit. "], "doubts": ["Some of these results are doubtful; see the notes after them."], "static_permittivity_along_a_b_c": {"r²SCAN+rVV10": [42.6, 42.1, 40.3]}, "mean_static_permittivity": {"r²SCAN+rVV10": 41.6}, "principal_static_permittivities": {"r²SCAN+rVV10": [36.8, 42.4, 45.7]}, "its_share_of_the_ions'_permittivity": {"r²SCAN+rVV10": [0.12, 0.18, 0.1]}, "gap_eV": {"r²SCAN+rVV10": 3.91, "HSE06": 4.95, "dielectric-dependent hybrid": 5.34}, "dielectric-dependent_hybrid's_share_of_exact_exchange": 0.211, "space_group": {"r²SCAN+rVV10": "P1, with a polar distortion", "PBEsol": "P1, with a polar distortion", "LDA": "P1, with a polar distortion"}, "a_b_c_A": {"r²SCAN+rVV10": [4.064, 4.057, 4.077]}, "angles_deg": {"r²SCAN+rVV10": [89.8, 90.1, 90.2]}, "volume_per_formula_unit_A3": {"r²SCAN+rVV10": 67.23}, "mean_polar_shift_of_Zr_along_a_b_c_A": {"r²SCAN+rVV10": [-0.008, 0.001, -0.021]}, "polarisation_of_the_ions'_shifts_by_formal_charges_uC_per_cm2": {"r²SCAN+rVV10": 3.7}, "mean_angle_at_the_anions_that_join_octahedra_deg": {"r²SCAN+rVV10": 159.5}, "what_explains_them_in_r²SCAN+rVV10": {"by_element": {"Sr": {"mean_bond_A": 2.699, "shortest_bond_A": 2.5, "coordination": 8.8, "largest_shift_A": 0.17}, "Zr": {"mean_bond_A": 2.089, "shortest_bond_A": 2.036, "coordination": 5.9, "largest_shift_A": 0.08}, "Ta": {"mean_bond_A": 1.993, "shortest_bond_A": 1.96, "coordination": 6.0, "largest_shift_A": 0.03}, "O": {"largest_shift_A": 0.49}}, "framework's_bonds": {"ideal": 48, "lost": 0, "new": 0}, "valence_edge": {"over_the_mean_potential_at_the_oxygen_cores_eV": 121.75, "elements'_shares": {"O": 0.97}}, "conduction_edge": {"over_the_mean_potential_at_the_oxygen_cores_eV": 125.65, "elements'_shares": {"Zr": 0.5, "Ta": 0.36, "O": 0.07, "Sr": 0.07}}}, "changes": {"from": "perovskite SrZrO₃, stress-free", "1000 over the mean static permittivity": {"r²SCAN+rVV10": -5.1, "methods_agree_on_the_sign": "yes"}, "the permittivity between fields of ±1 MV/cm along the most polarisable axis": {"r²SCAN+rVV10": 6.5, "methods_agree_on_the_sign": "yes"}, "the gap, in eV": {"r²SCAN+rVV10": -0.39, "HSE06": -0.4, "dielectric-dependent hybrid": -0.43, "methods_agree_on_the_sign": "yes"}}, "r²SCAN+rVV10_structure": {"cell_A": [[8.127, -0.014, -0.009], [-0.014, 8.115, 0.017], [-0.009, 0.017, 8.155]], "fractional_positions": {"Sr": "0.0148 0.0006 0.5090; 0.9910 0.4994 0.9836; 0.9887 0.5005 0.4888; 0.5150 0.9977 0.0094; 0.5006 0.0015 0.5089; 0.4952 0.5021 0.9934; 0.4888 0.5004 0.4841", "Zr": "0.2446 0.2476 0.2461; 0.2480 0.2466 0.7546; 0.2459 0.7526 0.2436; 0.7513 0.2465 0.7506; 0.7536 0.7542 0.2488; 0.7525 0.7525 0.7488", "Ta": "0.2504 0.7508 0.7502; 0.7512 0.2501 0.2483", "O": "0.2336 0.3014 0.0011; 0.9911 0.2257 0.2901; 0.2990 0.0006 0.2304; 0.2773 0.2219 0.5017; 0.9999 0.2900 0.7211; 0.2211 0.9902 0.7643; 0.2323 0.7091 0.9914; 0.0005 0.7734 0.2990; 0.2239 0.5003 0.2896; 0.2769 0.7770 0.5090; 0.0085 0.7128 0.7222; 0.2895 0.5080 0.7231; 0.7645 0.2294 0.0094; 0.5084 0.2870 0.2281; 0.7107 0.0092 0.2772; 0.7206 0.2839 0.4917; 0.4999 0.2106 0.7799; 0.7698 0.9995 0.6939; 0.7592 0.7681 0.9995; 0.4995 0.7119 0.2283; 0.7908 0.4926 0.2242; 0.7174 0.7111 0.4995; 0.4922 0.7845 0.7768; 0.7218 0.4985 0.7807"}}, "notes_on_the_results": {"doubts": ["In r²SCAN+rVV10, PBEsol and the LDA the cell is polar, so its permittivity may be a frozen ferroelectric's, and far from that at room temperature."]}, "run_times": ["a search with the learned potential PET-MAD (39 atoms): 234 s on 16 vCPUs (AMD EPYC).", "PBEsol relaxation in VASP, 4 runs (39 atoms): 274 to 463 s each on 32 vCPUs (AMD EPYC, Intel Xeon).", "PBEsol forces on displaced atoms in VASP, 13 runs (39 atoms): 1,181 to 2,139 s each on 32 vCPUs (AMD EPYC, Intel Xeon).", "r²SCAN+rVV10 relaxation in VASP (39 atoms): 1,201 s on 32 vCPUs (AMD EPYC).", "PBEsol permittivity and Born charges by perturbation theory in VASP, 2 runs (39 atoms): 1,014 to 2,953 s each on 32 vCPUs (AMD EPYC, Intel Xeon).", "r²SCAN+rVV10 forces on displaced atoms in VASP, 10 runs (39 atoms): 765 to 1,464 s each on 32 vCPUs (AMD EPYC, Intel Xeon).", "r²SCAN+rVV10 relaxation under constant forces in VASP, 2 runs (39 atoms): 876 to 1,690 s each on 32 vCPUs (AMD EPYC, Intel Xeon).", "r²SCAN+rVV10 levels on a fine mesh in VASP (39 atoms): 735 s on 32 vCPUs (AMD EPYC).", "PBEsol relaxation under constant forces in VASP, 2 runs (39 atoms): 321 to 368 s each on 32 vCPUs (AMD EPYC, Intel Xeon).", "PBEsol levels on a fine mesh in VASP, 2 runs (39 atoms): 535 to 851 s each on 32 vCPUs (AMD EPYC).", "LDA relaxation in VASP (39 atoms): 522 s on 32 vCPUs (AMD EPYC).", "LDA forces on displaced atoms in VASP, 5 runs (39 atoms): 272 to 1,818 s each on 32 vCPUs (AMD EPYC, Intel Xeon).", "LDA permittivity and Born charges by perturbation theory in VASP (39 atoms): 1,210 s on 32 vCPUs (Intel Xeon).", "LDA relaxation under constant forces in VASP, 2 runs (39 atoms): 303 to 385 s each on 32 vCPUs (AMD EPYC).", "LDA levels on a fine mesh in VASP (39 atoms): 424 s on 32 vCPUs (AMD EPYC).", "HSE06 single point in VASP (39 atoms): 3,785 s on 32 vCPUs (AMD EPYC).", "dielectric-dependent hybrid single point in VASP (39 atoms): 1,317 s on 32 vCPUs (AMD EPYC)."]}